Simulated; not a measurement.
{"formula": "HgBeS2", "space_group": "Pmn2_1", "property": "spin–orbit splittings at the band edges", "method": {"name": "r²SCAN with spin–orbit coupling", "program": "dft", "known_error": "In our tests on 11 semiconductors with no atom heavier than tellurium, r²SCAN's split-off energies were typically 5% under the measured ones (in Carrier and Wei, arXiv:cond-mat/0403409), while its gaps are usually too narrow, and its spin splittings have had only one test against measurement (Sakano et al., arXiv:1205.3005)."}, "notes": ["The bands, and so the gap, were made self-consistent with spin–orbit coupling, with no atom moved.", "Coordinates of k are in the reciprocal axes of the conventional cell.", "The remaining notes are on the crystal's structure and ground state.", "The gap in r²SCAN is typically 20 to 30% too narrow, by our tests."], "values": {"r²SCAN_gap_without_the_coupling_eV": 1.4, "r²SCAN_gap_with_the_coupling_eV": 1.39, "valence_top_at": "near k = (0.01, 0.5, 0)", "conduction_bottom_at": "Γ", "valence_spin_splitting_meV": 17, "valence_spin_splitting_coefficient_α_eV_Å": 0.37, "conduction_spin_splitting_meV": 0, "conduction_spin_splitting_coefficient_α_eV_Å": 0.06}, "structure": {"cell": {"a": 3.707, "b": 7.731, "c": 5.376}, "sites": [["Hg", "2a", 0, 0.1528, 0], ["Be", "2a", 0, 0.6089, 0.0094], ["S", "2a", 0, 0.4153, 0.7267], ["S", "2a", 0, 0.8467, 0.8293]], "relaxed_in": "r²SCAN", "starting_structure": "a calculated one from the Alexandria database"}, "ground_state": {"method": "r²SCAN", "program": "dft", "energy_above_hull_meV_per_atom": 84, "magnetic_order": "none"}, "notes_on_the_results": {"notes": ["Without the coupling, neither edge is a threefold level that lies clear of the other bands, so no split-off energy is given.", "Spins at the valence edge: the band's two branches lie 17 meV apart. The edge lies 0.024 Å⁻¹ from the zone-boundary point k = (0, 0.5, 0), where time reversal makes them meet, and 3.4 meV higher than the band there. Near that point they part by 2αk, with a linear coefficient α of 0.37 eV Å along [1 0 0] and next to nothing across it. The spins keep mostly to one axis, along [0 1 0]. Their component along it makes up 100% of their squared length, with each direction of k weighted by its splitting squared. Rashba's pattern makes up 55% of the spins' squared length, with the same weights.", "Spins at the conduction edge: the band's two branches lie within 1 meV of each other. Near Γ they part by 2αk, with a linear coefficient α of 0.06 eV Å along [1 0 0] and next to nothing across it. The spins keep mostly to one axis, along [0 1 0]. Their component along it makes up 94% of their squared length, with each direction of k weighted by its splitting squared. Rashba's pattern makes up 73% of the spins' squared length, with the same weights."]}, "run_times": {"this_property": ["r²SCAN+SOC single point with band energies (8 atoms, 60 k-points, with a search for the band edges over many further k-points): 16 s on 16 vCPUs (AMD EPYC)."]}}